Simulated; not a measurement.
{"formula": "Li6OsO6", "space_group": "R-3", "property": "refractive index and optical absorption", "method": {"name": "r²SCAN by independent particles, moved to HSE06's gap, without excitons, local fields, phonons or spin–orbit coupling", "program": "dft", "known_error": "We have no test on magnets, and in our tests on 54 other crystals with direct gaps over 1.2 eV, it missed the refractive index measured below the gap by 3% on average."}, "notes": ["Spin–orbit coupling, which is left out, may change the gap and this spectrum.", "The onsets share the error of HSE06's gap. In our one test on a magnet of a 4d or 5d metal HSE06's gap was about 2 eV wider than the measured one, and in 44 magnetic insulators of 3d metals it missed by 0.7 eV on average.", "The remaining notes are on the crystal's structure and ground state.", "The magnetic orders were compared without spin–orbit coupling, which is strong on Os, and can change which is lowest.", "r²SCAN can choose the wrong magnetic order, or give one to a crystal that really has none."], "caution": "Some of these results are doubtful; see the notes after them.", "values": {"refractive_index_at_long_wavelengths": 2.45, "electronic_permittivity": 6.09, "refractive_index_at_589_nm": 1.06, "refractive_index_at_589_nm_by_polarisation": {"across c": 1.15, "along c": 1.71}, "birefringence_at_long_wavelengths": 0.647, "birefringence_at_589_nm": 2.262, "abbe_number": null, "onset_of_direct_absorption_at_1_per_μm_eV": 1.47, "onset_above_band_gap_eV": 0.02, "onset_of_direct_absorption_at_10_per_μm_eV": 1.49, "direct_absorption_at_589_nm_per_μm": 0, "efficiency_of_an_ideal_solar_cell_0.5_μm_thick_by_direct_absorption_percent": 24.0}, "structure": {"cell": {"a": 7.77, "c": 6.907}, "sites": [["Li", "18f", 0.0352, 0.2644, 0.6751], ["Os", "3a", 0, 0, 0], ["O", "18f", 0.0563, 0.2245, 0.1624]], "relaxed_in": "r²SCAN", "starting_structure": "a calculated one, made by putting other elements into a structure from the Materials Project or the Crystallography Open Database and relaxing it with the learned potential PET-OMat"}, "ground_state": {"method": "r²SCAN", "program": "dft", "energy_above_hull_meV_per_atom": 0, "magnetic_order": "antiferromagnetic"}, "notes_on_the_results": {"notes": ["Every transition is moved up by 1.26 eV, which makes the least direct gap 1.47 eV, as in HSE06. The band gap in HSE06 is 1.45 eV, and without phonons nothing is absorbed between the two.", "The transition across r²SCAN's least direct gap is weak: its Kane energy 2|p|²/m is 0.04 eV, as a mean over polarisations. No transition at that point up to 3.0 eV higher has a mean Kane energy of 1 eV. But absorption is strong just above that gap, so the transition across the least direct gap doesn't describe the edge.", "Some polarisation reaches 1 per μm at 1.47 eV, and at 1.61 eV all of them do, a spread of 0.14 eV.", "Up to 8 eV, the mean ε₂, smoothed by 0.1 eV, has peaks of 14 at 1.6 eV, 1.6 at 2.8 eV and 5.8 at 4.7 eV.", "Light of 589 nm lies above the direct gap, so the index there is the real part of a complex one, which we haven't tested and which can change fast with the wavelength. The mean index rises by 1.0800 from 656 to 486 nm, for an Abbe number of 0.1, which doesn't count, since the crystal absorbs at or near those wavelengths.", "The mean indices, the absorption, its onsets and the efficiency are from n and k averaged over the three principal polarisations, whose permittivities are the eigenvalues of the complex tensor. The electronic permittivity is the mean of those eigenvalues in the static limit, and so needn't be the mean index squared. At 589 nm the three polarisations have indices of 0.00, 0.92 and 2.26, and coefficients 4πk/λ of 13, under 0.01 and under 0.01 per μm. The calculated state has less symmetry than the space group, so the principal polarisations aren't those that the space group singles out, and this spectrum is that of one domain. A figure across c is from ε averaged over that plane. The onsets that are given for single polarisations are for linear ones, which needn't be these. Where the polarisations differ much, a real film or powder can be far from their mean, depending on its grains' size and orientation. For the first polarisation, ε₁ is negative, with next to no ε₂, so no transition absorbs that light and it is reflected. The index, which is the real part of a complex one, is then nearly zero. The coefficient only says how fast the light dies away inside the crystal, and counts as zero in the mean. Strong transitions at lower photon energies push at least one polarisation's ε₁ near or below zero there. Local fields and those transitions' lifetimes would move and weaken that resonance, so the values at this wavelength are only rough.", "Sunlight (AM1.5G) offers 30.9 mA/cm² above the band gap of 1.45 eV, of which a film 500 nm thick on a mirror, with no reflection at its front, absorbs 22.8. With only the radiative loss of a perfect absorber with that gap, a film's efficiency would be 24.0%. That is as uncertain as the absorption near the edge.", "At photon energies where a polarisation has a negative ε₁ and an ε₂ under 0.05, it reflects light and hardly absorbs it, so its k counts as zero in the absorption, the onsets and the efficiency. That holds for a uniform film, and for these smeared lines, which have no far tails. Lines with tails could absorb much of that light, and so could a film of very fine grains, unless all three ε₁ are negative. Counting that k would raise the efficiency from 24.0 to 28.1%.", "The shift exceeds the gap that it corrects, so the strength of the absorption near the edge is uncertain. Where that absorption is strong, the index is uncertain too, even at long wavelengths. In a magnet one shift for all transitions is crude, and those within an ion's own shell, which colour many such crystals, are missing. Its magnetic order, with its orbitals, has less symmetry than the given structure, and so adds to any difference between polarisations. Domains, or warmth, would average that part out. If p, d or f levels of Os form a band edge, spin–orbit coupling mixes them, which can brighten a weak or forbidden transition, though not one that parity forbids, and can shrink the spread between polarisations.", "The order of its spins splits polarisations that the given structure makes alike, so the spread of the onsets is unsure, and the birefringence may owe something to that order.", "HSE06 can hold up moments and open a false gap in a compound of a 4d or 5d metal that is really a metal, as many ruthenates and molybdates are.", "The remaining notes are on the crystal's structure and ground state.", "In its magnetic order, a distortion strains the crystal by up to 1.3% and shifts atoms by up to 0.05 Å, which is averaged out in the structure that is given.", "Without a U, the gap in r²SCAN of a compound with moments on an open d shell can be several times too narrow."]}, "run_times": {"this_property": ["HSE06 single point with band energies (26 atoms, 32 k-points, bands at 7 k-points, spin-polarised): 26 s on 16 vCPUs (AMD EPYC).", "r²SCAN single point with independent-particle optics (26 atoms, 512 k-points, 141 bands, k·p interpolation between the k-points, spin-polarised): 2.5 min on 16 vCPUs (AMD EPYC).", "r²SCAN single point with independent-particle optics (26 atoms, 512 k-points, 1 k-point for the optics, 39 empty bands, spin-polarised): 2.4 min on 16 vCPUs (AMD EPYC).", "Together these used 85 vCPU-minutes."]}}